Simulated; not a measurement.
{"material": "amorphous SiO₂/largely crystalline HfO₂ with an oxide layer of 75% Sc and 25% Nb", "family": "dipole layers between amorphous silica and largely crystalline hafnia", "design": {"dopant": "Sc", "codopant": "Nb", "share": 25}, "added_cations_1e14_per_cm2": {"Nb": 1.81, "Sc": 5.44}, "method": "Learned potentials made this structure. NEP89 quenched the two films, and PET-MAD relaxed them, and then, with every mass set to 25 u, melted the middle of the stack at 5000 K, held it at 3200 K for 4.5 ps, cooled it to 1400 K in 9 ps and then to 100 K, and relaxed it. r²SCAN at 500 eV (PAW, Γ point, dipole correction) then relaxed it for up to 12 steps, towards 0.12 eV/Å. Atoms tagged 0 stayed where the potentials put them, and those tagged 2 moved as one body. The undoped stacks' and crystalline oxides' values were calculated beforehand in the DFT code, with the same PAW files. A threshold shift is the vacuum step of a blank, which is the same stack with a layer of HfO₂, less this stack's.", "check_against_measurements": "This method missed its check: for six elements, differences between mean shifts were 0.32 V off, where 0.25 was allowed and predicting no change gives 0.44. That supports a large change's direction, and not its size. The other quantities are unchecked. No measured shift was compared for Nb. Measured with Sc alone, in other stacks: −0.05 V for a whole film of its oxide, with fixed charge taken out (Adachi et al., ECS Transactions 11(4), 157, 2007).", "limits": "There is no silicon channel, gate metal or fixed charge, and the layer was put at the interface by hand. The potentials have no explicit long-range electrostatics. PET-MAD's energies favour large dipoles more than r²SCAN's do, so it probably exaggerates differences between layers. The slab's free faces can set its gap. The melt's height is fixed by an assumed volume for each oxide, which the added thickness mostly repeats.", "note": "This is one small glass. Its step scatters from glass to glass by 0.6 to 1.2 V, depending on the layer, so only the mean of many is a prediction. A state's shares are as the DFT code divides it among the atoms, and another division would give other shares.", "zero_of_the_shifts": "The blank only adds HfO₂ to HfO₂, which should shift nothing, yet its vacuum step lies 0.26 ± 0.05 V from that of the stack with no layer, for an unknown cause. So the zero of these shifts is unsure by about that much, and those from the blank were mostly more negative than the measured ones. This layer's mean shift is negative from the blank and positive from the stack with no layer, so the calculation doesn't show which way it moves a threshold.", "threshold_shift_of_all_cells_V": {"mean": -0.209, "standard_error": 0.058, "cells": 128, "mean_from_the_stack_with_no_layer": 0.055}, "r2SCAN": {"vacuum_step_hafnia_less_silica_eV": -1.201, "slab_gap_eV": 3.428, "highest_filled_state_shares": {"O": 0.95, "Si": 0.02, "Hf": 0.01, "Nb": 0.0, "Sc": 0.03}, "lowest_empty_state_shares": {"O": 0.3, "Si": 0.01, "Hf": 0.02, "Nb": 0.6, "Sc": 0.07}, "threshold_shift_V": -0.501, "largest_force_left_eV_per_angstrom": 0.113, "dopants": {"Nb": {"effective_coordination_number": 4.98, "oxygen_bond_angstrom": 1.935, "share_of_its_oxygens_on_Si": 0.4, "share_of_its_oxygens_on_Hf": 0.3}, "Sc": {"effective_coordination_number": 4.79, "oxygen_bond_angstrom": 2.056, "share_of_its_oxygens_on_Si": 0.35, "share_of_its_oxygens_on_Hf": 0.61}}, "Si_O_Si_bridges": 42, "oxygens_on_one_Si": 12, "O_O_bonds": 0}, "structure_from_the_learned_potentials": {"cell_angstrom": [10.5, 10.5, 29.0], "elements": "O O O O O Si Si Si Si O Si Si O O O O O O O O Si Si O O Si Si O O O O Si O O Si Si O O Si O O Si Si Si Si O Si O O O O O O Si Si O O O Si O O O O O Si O O O O O Si O O Hf O Hf Hf Hf Hf O O O O O O O O O O O Hf O O O O O O O O O O O O O O Hf Hf Hf O O O O O Hf Hf Hf O O O O O Hf Hf Hf Hf Hf Hf O Hf O Hf Hf O O O O O Hf Hf O O Hf O O O O O O Nb Nb O O O Sc O O O O O Sc O Sc O Sc Sc Sc O", "tags": "0110100111100100111001010110001111000011111110111000011100000000001110012211112111212112212221211212122112122121212112121221222211221111212221121111111111111111111111", "positions_angstrom": [[1.5, 6.109, 8.646], [6.776, 5.116, 14.935], [2.181, 1.06, 12.453], [9.453, 1.032, 5.32], [9.68, 9.412, 12.227], [4.208, 8.184, 6.325], [9.647, 2.476, 6.114], [0.355, 8.354, 11.774], [2.526, 0.122, 11.215], [3.275, 6.615, 12.56], [8.037, 4.747, 9.498], [3.072, 6.487, 8.513], [7.533, 4.379, 8.016], [1.39, 5.252, 14.694], [8.498, 3.562, 5.701], [2.8, 2.696, 7.639], [2.183, 1.094, 9.915], [5.134, 5.054, 17.167], [4.228, 8.862, 13.795], [9.347, 2.106, 7.678], [7.524, 4.675, 6.43], [0.294, 6.441, 14.491], [7.769, 8.031, 7.758], [9.763, 3.405, 16.482], [6.704, 9.218, 7.788], [0.014, 6.622, 9.004], [7.726, 5.61, 12.616], [3.265, 4.152, 5.554], [8.193, 6.123, 6.045], [9.105, 8.671, 5.518], [5.683, 4.31, 15.762], [5.16, 4.902, 11.672], [8.972, 0.787, 9.821], [7.923, 1.74, 10.647], [9.963, 10.041, 5.831], [0.976, 9.902, 5.312], [5.645, 8.907, 6.603], [2.952, 1.328, 8.503], [6.425, 1.094, 10.55], [4.143, 10.25, 11.086], [4.412, 7.304, 13.504], [3.592, 5.435, 11.477], [7.914, 5.942, 14.174], [6.411, 5.933, 11.709], [9.464, 5.398, 14.358], [2.338, 2.895, 6.082], [7.894, 7.436, 14.827], [3.552, 6.277, 10.062], [7.074, 5.861, 10.215], [3.351, 7.867, 7.678], [0.69, 3.065, 5.95], [9.98, 10.101, 7.453], [4.397, 5.188, 6.193], [5.284, 0.072, 9.963], [5.952, 9.254, 9.264], [5.803, 7.203, 12.549], [5.934, 4.643, 5.99], [2.359, 10.478, 5.927], [3.961, 5.355, 7.761], [3.424, 9.337, 5.505], [2.252, 0.192, 7.559], [2.692, 1.472, 5.332], [4.458, 0.77, 8.767], [8.807, 7.499, 6.651], [10.143, 7.243, 7.515], [4.354, 6.725, 5.578], [10.498, 7.554, 10.374], [9.531, 5.373, 9.358], [7.976, 3.315, 10.27], [9.003, 0.622, 8.235], [7.481, 0.161, 7.805], [2.747, 4.117, 11.833], [4.09, 5.013, 23.26], [5.24, 3.262, 23.684], [8.286, 8.545, 19.552], [5.936, 3.306, 18.465], [0.579, 7.026, 18.036], [0.542, 10.305, 18.49], [10.49, 3.272, 23.688], [0.072, 7.175, 15.939], [7.434, 7.884, 17.716], [1.682, 3.214, 19.939], [2.798, 3.27, 23.635], [1.863, 1.307, 17.814], [5.56, 5.014, 21.871], [6.994, 3.114, 20.122], [9.564, 6.95, 19.558], [5.559, 8.515, 21.868], [10.486, 10.271, 23.683], [3.389, 1.895, 16.146], [8.044, 10.269, 23.634], [8.086, 8.519, 21.677], [5.561, 1.517, 21.866], [0.127, 5.06, 18.451], [2.795, 10.267, 23.631], [1.64, 0.066, 20.093], [9.704, 1.274, 17.856], [2.839, 1.522, 21.676], [4.506, 1.864, 17.951], [2.837, 8.521, 21.671], [4.1, 10.32, 19.563], [5.237, 10.266, 23.681], [5.235, 6.764, 23.683], [9.509, 3.132, 19.589], [5.906, 6.669, 18.358], [1.425, 10.272, 22.158], [3.131, 1.622, 19.56], [8.088, 5.018, 21.679], [10.486, 6.768, 23.684], [1.734, 6.785, 19.999], [8.043, 6.772, 23.634], [7.122, 10.275, 13.611], [6.679, 3.266, 22.159], [8.361, 1.393, 19.645], [1.428, 3.272, 22.16], [2.399, 3.754, 17.381], [6.962, 6.912, 20.066], [8.09, 1.521, 21.678], [9.711, 8.828, 17.734], [8.047, 3.269, 23.636], [2.792, 5.019, 19.355], [4.088, 8.515, 23.257], [9.338, 8.518, 23.262], [8.78, 5.04, 19.663], [6.674, 6.765, 22.159], [9.341, 5.018, 23.263], [2.794, 6.77, 23.627], [4.093, 1.515, 23.259], [4.257, 3.578, 19.639], [0.505, 3.081, 18.077], [6.676, 10.267, 22.158], [0.309, 8.521, 21.872], [6.509, 3.029, 16.313], [1.791, 8.728, 18.193], [2.44, 6.272, 17.626], [7.329, 4.974, 18.332], [9.342, 1.521, 23.263], [3.313, 8.353, 19.504], [0.311, 1.524, 21.872], [2.839, 5.016, 21.674], [1.424, 6.77, 22.156], [6.951, 10.165, 19.898], [4.265, 1.494, 14.281], [0.309, 5.02, 21.87], [1.796, 2.474, 14.889], [4.3, 0.042, 16.343], [8.528, 1.626, 12.127], [8.828, 0.214, 13.376], [8.486, 8.742, 16.128], [9.581, 9.731, 15.013], [4.35, 6.49, 14.918], [4.285, 6.443, 19.605], [5.205, 10.29, 14.564], [9.2, 1.783, 14.568], [1.683, 9.222, 11.387], [7.254, 10.148, 16.303], [9.533, 10.196, 19.889], [0.439, 7.339, 13.119], [0.036, 3.401, 14.732], [4.87, 8.394, 18.137], [5.485, 10.394, 18.029], [7.076, 1.555, 18.125], [8.29, 1.875, 16.4], [2.993, 2.626, 13.172], [3.025, 5.368, 15.948], [4.236, 3.781, 15.221]]}, "structure_after_r2SCAN": {"cell_angstrom": [10.5, 10.5, 29.0], "elements": "O O O O O Si Si Si Si O Si Si O O O O O O O O Si Si O O Si Si O O O O Si O O Si Si O O Si O O Si Si Si Si O Si O O O O O O Si Si O O O Si O O O O O Si O O O O O Si O O Hf O Hf Hf Hf Hf O O O O O O O O O O O Hf O O O O O O O O O O O O O O Hf Hf Hf O O O O O Hf Hf Hf O O O O O Hf Hf Hf Hf Hf Hf O Hf O Hf Hf O O O O O Hf Hf O O Hf O O O O O O Nb Nb O O O Sc O O O O O Sc O Sc O Sc Sc Sc O", "tags": "0110100111100100111001010110001111000011111110111000011100000000001110012211112111212112212221211212122112122121212112121221222211221111212221121111111111111111111111", "positions_angstrom": [[1.5, 6.109, 8.646], [7.331, 5.442, 14.734], [2.21, 1.059, 12.478], [9.453, 1.032, 5.32], [9.921, 9.572, 12.038], [4.208, 8.184, 6.325], [9.647, 2.476, 6.114], [0.537, 8.454, 11.62], [2.611, 0.19, 11.202], [3.5, 6.765, 12.513], [8.077, 4.791, 9.466], [3.072, 6.487, 8.513], [7.533, 4.379, 8.016], [1.896, 5.488, 14.555], [8.498, 3.562, 5.701], [2.8, 2.696, 7.639], [2.229, 1.19, 9.938], [5.972, 5.276, 17.057], [4.371, 9.053, 13.69], [9.347, 2.106, 7.678], [7.524, 4.675, 6.43], [0.772, 6.63, 14.327], [7.769, 8.031, 7.758], [10.538, 3.597, 16.304], [6.704, 9.218, 7.788], [0.028, 6.633, 8.988], [8.069, 6.074, 12.423], [3.265, 4.152, 5.554], [8.193, 6.123, 6.045], [9.105, 8.671, 5.518], [6.457, 4.51, 15.652], [5.422, 5.138, 11.718], [8.996, 0.829, 9.815], [7.976, 1.814, 10.639], [9.963, 10.041, 5.831], [0.976, 9.902, 5.312], [5.645, 8.907, 6.603], [2.952, 1.328, 8.503], [6.48, 1.161, 10.524], [4.249, 10.419, 11.137], [4.673, 7.526, 13.351], [3.827, 5.564, 11.465], [8.461, 6.255, 13.972], [6.646, 6.215, 11.619], [9.962, 5.576, 14.124], [2.338, 2.895, 6.082], [8.587, 7.716, 14.658], [3.641, 6.336, 10.031], [7.171, 5.993, 10.092], [3.351, 7.867, 7.678], [0.69, 3.065, 5.95], [9.98, 10.101, 7.453], [4.397, 5.188, 6.193], [5.345, 0.132, 9.948], [5.971, 9.282, 9.275], [5.995, 7.543, 12.304], [5.934, 4.643, 5.99], [2.359, 10.478, 5.927], [3.961, 5.355, 7.761], [3.424, 9.337, 5.505], [2.252, 0.192, 7.559], [2.692, 1.472, 5.332], [4.458, 0.77, 8.767], [8.807, 7.499, 6.651], [10.143, 7.243, 7.515], [4.354, 6.725, 5.578], [10.544, 7.611, 10.304], [9.588, 5.36, 9.341], [7.99, 3.392, 10.28], [9.003, 0.622, 8.235], [7.481, 0.161, 7.805], [3.023, 4.213, 11.795], [5.101, 5.299, 23.049], [6.251, 3.548, 23.474], [9.238, 8.808, 19.347], [6.862, 3.589, 18.294], [1.473, 7.269, 17.913], [1.49, 10.548, 18.309], [11.501, 3.558, 23.478], [0.614, 7.414, 15.757], [8.393, 8.075, 17.508], [2.633, 3.506, 19.718], [3.809, 3.555, 23.424], [2.775, 1.542, 17.592], [6.572, 5.299, 21.66], [8.015, 3.472, 19.917], [10.498, 7.193, 19.428], [6.571, 8.801, 21.657], [11.498, 10.556, 23.472], [4.175, 2.159, 15.966], [9.056, 10.555, 23.423], [9.098, 8.805, 21.466], [6.572, 1.802, 21.655], [0.922, 5.31, 18.155], [3.807, 10.552, 23.42], [2.643, 0.316, 19.878], [10.626, 1.513, 17.691], [3.851, 1.807, 21.465], [5.4, 2.156, 17.702], [3.849, 8.806, 21.46], [5.095, 10.625, 19.32], [6.248, 10.551, 23.47], [6.246, 7.049, 23.472], [10.487, 3.379, 19.423], [6.835, 6.929, 18.148], [2.437, 10.557, 21.947], [4.08, 1.9, 19.336], [9.1, 5.303, 21.468], [11.497, 7.054, 23.474], [2.671, 7.026, 19.768], [9.055, 7.058, 23.423], [7.642, 10.357, 13.756], [7.69, 3.551, 21.948], [9.331, 1.643, 19.45], [2.44, 3.558, 21.949], [3.271, 3.969, 17.204], [7.895, 7.192, 19.853], [9.101, 1.807, 21.467], [10.683, 9.061, 17.582], [9.058, 3.555, 23.424], [3.766, 5.281, 19.13], [5.099, 8.8, 23.046], [10.35, 8.804, 23.051], [9.683, 5.269, 19.439], [7.686, 7.051, 21.948], [10.353, 5.304, 23.052], [3.805, 7.056, 23.416], [5.104, 1.801, 23.048], [5.21, 3.82, 19.477], [1.367, 3.338, 17.86], [7.688, 10.552, 21.948], [1.321, 8.806, 21.661], [7.406, 3.301, 16.134], [2.746, 8.97, 17.992], [3.251, 6.458, 17.376], [8.233, 5.25, 18.103], [10.353, 1.806, 23.052], [4.284, 8.676, 19.282], [1.323, 1.81, 21.661], [3.85, 5.301, 21.463], [2.435, 7.055, 21.944], [7.944, 10.432, 19.705], [4.73, 1.679, 13.963], [1.321, 5.305, 21.659], [2.47, 2.804, 14.786], [5.246, 0.35, 16.065], [8.598, 1.736, 12.106], [9.283, 0.39, 13.281], [9.442, 8.911, 15.971], [10.347, 9.944, 14.72], [4.857, 6.687, 14.721], [5.206, 6.752, 19.376], [5.604, 10.442, 14.168], [9.857, 1.991, 14.341], [1.876, 9.247, 11.166], [8.396, 10.437, 16.408], [10.513, 10.45, 19.721], [0.768, 7.52, 12.962], [0.652, 3.633, 14.522], [5.837, 8.691, 17.912], [6.453, 10.694, 17.75], [7.957, 1.858, 18.005], [9.107, 2.02, 16.254], [3.314, 2.592, 12.949], [3.636, 5.471, 15.694], [5.036, 3.932, 15.145]]}, "run_times": ["melt and quench of 2 cells with the learned potential PET-MAD, 64 runs (166 atoms): 2,977 to 4,756 s each on 4 vCPUs (AMD EPYC, Intel Xeon).", "r²SCAN relaxation, 128 runs (166 atoms): 106 to 1,069 s each on 16 vCPUs (AMD EPYC, Intel Xeon).", "HSE06 single point, 4 runs (166 atoms): 467 to 502 s each on 16 vCPUs (AMD EPYC)."]}